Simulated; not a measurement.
{"formula": "LaFe4Si", "space_group": "Cmmm", "property": "orbital make-up of the electronic states", "method": {"name": "r²SCAN, with Löwdin's projections of the states", "program": "our DFT code", "known_error": "In our tests on 61 crystals, our DFT code and VASP agreed within 0.05 eV on a centre and 1 point on a share nine times in ten, but another choice of orbitals often changes a share by 10 to 60% of itself, and typically moves a centre by 0.1 eV, or by 0.3 for an early metal's d and 0.7 for a metal's p."}, "notes": ["Our DFT code projects the states on free atoms' orbitals, made orthogonal by Löwdin's method, and our own script averages over energy, so counts and shares are approximate.", "A shell's centre is the mean energy of the middle 80% of its filled states, over all its element's atoms, and its marks are the means around their 10% and 90% points. Its count includes its share of the bonds, so a formally empty shell has one too.", "Energies are from the Fermi level, and states are counted down to −12 eV, or −17 for La 5d and Si 3p. A shell may have gaps between its marks, so its centre is a mean and needn't be a level. Weight in a distant band can pull a mark far out, and the centre too.", "Densities of states are of both spins, and are converged to about 5%, except beside narrow peaks and in dips. Those at the Fermi level are averaged over about 0.1 eV, so beside a steep edge they take in its tail.", "The rest of the states lies in shells that aren't named, such as most elements' outer s, or in no orbital, as between the atoms. Most metals' empty p shells aren't projected on, so their neighbours' counts and shares take in part of that weight.", "The d shell of La is wide enough to take in part of the neighbours' states, so its weight in the filled states and at the Fermi level can be too high.", "The f shell of La is empty in the free atom, so its count is mixed in from other states, and its weight in the filled states and at the Fermi level depends much on the projection.", "The remaining notes are on the crystal's structure and ground state.", "r²SCAN puts the magnetic metals Cr, Fe and Co too low in energy beside many of their compounds, so one that has been made can seem unstable, most of all where that element is among its competing phases.", "r²SCAN can give a metal moments that are too large, or that the real one lacks, and can choose the wrong order."], "structure": {"cell": {"a": 5.167, "b": 8.967, "c": 4.027}, "sites": [["La", "2a", 0, 0, 0], ["Fe", "4f", 0.25, 0.25, 0.5], ["Fe", "4i", 0, 0.3292, 0], ["Si", "2c", 0.5, 0, 0.5]], "relaxed_in": "r²SCAN", "starting_structure": "a guess, made by putting other elements into another crystal's structure, and relaxing or resizing it with learned potentials"}, "values": {"filled_shells": {"La 5d": {"electrons_per_atom": 2.6, "centre_eV": -2.65, "lower_mark_eV": -6.1, "upper_mark_eV": -0.6}, "La 4f": {"electrons_per_atom": 0.2, "centre_eV": -1.86, "lower_mark_eV": -4.2, "upper_mark_eV": -0.4}, "Fe 3d": {"electrons_per_atom": 6.7, "centre_eV": -2.54, "lower_mark_eV": -4.3, "upper_mark_eV": -0.8}, "Si 3p": {"electrons_per_atom": 3.3, "centre_eV": -3.54, "lower_mark_eV": -5.9, "upper_mark_eV": -1.0}}, "states_at_the_fermi_level_per_eV_per_atom": 0.57, "mean_states_per_eV_per_atom_in_ranges_from_the_fermi_level": {"−1.5 to 0 eV": 1.04, "−0.3 to 0 eV": 0.55, "0 to 0.3 eV": 0.66, "0 to 1.5 eV": 0.81}, "shares_at_the_fermi_level_percent": {"Fe 3d": 60, "La 5d": 14, "Si 3p": 7, "La 4f": 2, "the rest": 18}, "states_at_the_fermi_level_per_eV_per_atom_of_its_element": {"La 5d": 0.49, "La 4f": 0.058, "Fe 3d": 0.51, "Si 3p": 0.23}}, "ground_state": {"method": "r²SCAN", "program": "our DFT code", "energy_above_hull_meV_per_atom": 144, "magnetic_order": "antiferromagnetic"}, "notes_on_the_results": {"notes": ["Within 1.5 eV of the Fermi level the density of states, per eV and atom and averaged over about 0.1 eV, is highest (1.56) at the lower end of that range. Within 1.5 eV of the Fermi level it is lowest (0.54) at −0.10 eV."]}, "run_times": {"this_property": ["Our DFT code, r²SCAN single point with density of states (12 atoms, 252 k-points, 1,664-point k-mesh for the density of states, spin-polarised): 75 s on 16 vCPUs (Intel Xeon)."]}}